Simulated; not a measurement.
{"formula": "BiSBr", "space_group": "Pnma", "property": "relaxed structure and ground state", "method": {"name": "AM05", "program": "VASP 6.6.1", "in_general": "The crystal is relaxed with density functional theory in VASP, a plane-wave PAW code, using AM05, a GGA functional, with spin. DFT starts from a learned potential's guess (PET-MAD or PET-OMat) where that lies near the starting structure, and from the starting structure too where the guess goes far. A few collinear magnetic orders are tried wherever a moment survives, and the relaxation keeps the starting symmetry unless such an order lowers it. All this is at 0 K, for perfectly ordered crystals, without zero-point energy, spin–orbit coupling, a Hubbard U or long-range dispersion forces. VASP gives the energies, forces and stresses, and our own optimiser moves the atoms and the cell, with the stress corrected for the finite cutoff.", "caveats": ["Spin–orbit coupling, which is left out, may narrow this gap. In our tests on 266 insulators with bismuth, pooled over methods from PBE and r²SCAN to hybrids and G₀W₀, it took 0.45 eV off the gap in the median, and up to 1.7."]}, "structure": {"cell": {"a": 8.025, "b": 4.001, "c": 11.523}, "sites": [["Bi", "4c", 0.1089, 0.25, 0.1251], ["S", "4c", 0.3173, 0.25, 0.474], ["Br", "4c", 0.0582, 0.25, 0.7165]], "relaxed_in": "AM05", "starting_structure": "a calculated one from the Materials Project", "before_relaxation": {"space_group": "Pnma", "cell": {"a": 8.39, "b": 4.085, "c": 10.011}, "sites": [["Bi", "4c", 0.128, 0.25, 0.1326], ["S", "4c", 0.3347, 0.25, 0.4524], ["Br", "4c", 0.0126, 0.25, 0.6789]]}}, "values": {"volume_Å3_per_atom": 30.83, "density_g_per_cm3": 5.76, "band_gap_eV": 1.76, "least_direct_gap_eV": 1.76, "magnetic_order": "none"}, "notes_on_the_results": {"notes": ["Relaxed BiSBr: space group Pnma, 12 atoms in the primitive cell, 30.83 Å³ per atom, 5.76 g/cm³", "Neighbours: Bi has 3 S (1 at 2.60 and 2 at 2.72 Å) and 4 Br (2 at 3.02 and 2 at 3.50 Å). S has 3 Bi (1 at 2.60 and 2 at 2.72 Å). Br has 4 Bi (2 at 3.02 and 2 at 3.50 Å, the nearest two 83° apart). The shortest Bi–Bi distance is 3.92 Å.", "The strongest bonds, judged by their lengths, form chains, and the shortest contact between those is S–Br at 3.48 Å.", "DFT ends in this structure from a learned potential's guess, which lay near the starting structure.", "Elemental S couldn't be calculated in AM05, so there is no formation energy.", "Magnetism: no moments survive from a start with parallel spins.", "Band gap (AM05): 1.76 eV, direct, at Γ. Spin–orbit coupling, which is left out, may narrow this gap. In our tests on 266 insulators with bismuth, pooled over methods from PBE and r²SCAN to hybrids and G₀W₀, it took 0.45 eV off the gap in the median, and up to 1.7."]}, "run_times": {"this_calculation": ["VASP, AM05 single point (12 atoms, 16 k-points, spin-polarised, light settings): 31 s on 16 vCPUs (AMD EPYC).", "The learned potential PET-OMat, finite-difference Hessian to precondition DFT's relaxation, 3 runs (12 atoms): 10 to 13 s each on 4 vCPUs (AMD EPYC), summing to 34 s.", "VASP, AM05 relaxation, 3 runs (12 atoms): from 5.0 min (16 k-points, 5 steps) to 6.1 min (16 k-points, 10 steps) on 16 vCPUs, summing to 17 min.", "VASP, AM05 single point with band energies (12 atoms, 24 k-points, bands at 88 k-points): 3.6 min on 16 vCPUs (AMD EPYC).", "Together these used 5.7 vCPU-hours."]}}